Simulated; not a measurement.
{"series": "Zr in conducting nitrides, on a metal's site", "what_changes": "the host", "about": "These values are gathered from the members' own records, and the series may have further members that aren't given here. A pair of members is compared in the methods that have both. The methods disagree on it if two put it in opposite orders, each by more than any stated margin, and it's otherwise too close to tell if one is within that margin. Signs are counted likewise. A percentage is null where the mean size is within the margin. Agreement between methods doesn't show that they're right.", "quantities": [{"quantity": "the solution energy from the guest's element, with the replaced atom going to its own pure element, in eV", "methods_and_checks": ["Calculated in the DFT code at 0 K, at r²SCAN's structures, which began from a learned potential's search. The other methods are single points. These solution energies haven't been checked against measurements."], "members": [{"member": "Ti₂N (Ti site)", "r²SCAN": 0.6, "PBEsol": 0.59, "RPBE": 0.5, "optB86b-vdW": 0.55}, {"member": "ordered Ti₂CN (Ti site)", "r²SCAN": 0.6, "PBEsol": 0.61, "RPBE": 0.47, "optB86b-vdW": 0.56}, {"member": "V₂N (V site)", "r²SCAN": 0.62, "PBEsol": 0.6, "RPBE": 0.5, "optB86b-vdW": 0.53}, {"member": "hexagonal VN (V site)", "r²SCAN": 1.33, "PBEsol": 1.38, "RPBE": 1.12, "optB86b-vdW": 1.21}, {"member": "Nb₂N (Nb site)", "r²SCAN": -0.57, "PBEsol": -0.53, "RPBE": -0.51, "optB86b-vdW": -0.55}, {"member": "Nb₄N₃ (Nb site)", "r²SCAN": -1.14, "PBEsol": -1.05, "RPBE": -1.05, "optB86b-vdW": -1.09}, {"member": "hexagonal NbN (Nb site)", "r²SCAN": -0.26, "PBEsol": -0.32, "RPBE": -0.29, "optB86b-vdW": -0.35}, {"member": "orthorhombic MoN (Mo site)", "note": "Its own record lists a doubt.", "r²SCAN": -1.86, "PBEsol": -1.83, "RPBE": -1.81, "optB86b-vdW": -1.88}, {"member": "tetragonal Mo₂N (Mo site)", "note": "Its own record lists a doubt.", "r²SCAN": -2.11, "PBEsol": -1.88, "RPBE": -1.92, "optB86b-vdW": -1.97}, {"member": "HfN (Hf site)", "r²SCAN": -0.18, "PBEsol": -0.16, "RPBE": -0.22, "optB86b-vdW": -0.18}, {"member": "Ta₂N (Ta site)", "r²SCAN": -0.62, "PBEsol": -0.59, "RPBE": -0.6, "optB86b-vdW": -0.63}, {"member": "Ta₄N₅ (Ta site)", "r²SCAN": -1.33, "PBEsol": -1.09, "RPBE": -1.2, "optB86b-vdW": -1.19}, {"member": "Ta₅N₆ (Ta site)", "note": "Its own record lists a doubt.", "r²SCAN": -1.78, "PBEsol": -1.59, "RPBE": -1.66, "optB86b-vdW": -1.66}, {"member": "ordered Ta₄N₃ (Ta site)", "note": "Its own record lists a doubt.", "r²SCAN": -1.34, "PBEsol": -1.28, "RPBE": -1.29, "optB86b-vdW": -1.32}, {"member": "ε-TaN (Ta site)", "note": "Its own record lists a doubt.", "r²SCAN": -1.45, "PBEsol": -1.37, "RPBE": -1.4, "optB86b-vdW": -1.43}, {"member": "NbO-type WN (W site)", "r²SCAN": -0.87, "PBEsol": -0.71, "RPBE": -0.8, "optB86b-vdW": -0.81}, {"member": "tetragonal W₂N (W site)", "note": "Its own record lists a doubt.", "r²SCAN": -2.27, "PBEsol": -2.21, "RPBE": -2.2, "optB86b-vdW": -2.23}], "agreement": {"margin": 0.05, "all methods": {"on_each_member's_sign": {"agree": 17, "disagree": 0}, "on_each_pair's_order": {"agree": 129, "disagree": 0, "too_close_to_tell": 7}}, "PBEsol against r²SCAN": {"on_each_member's_sign": {"agree": 17, "disagree": 0}, "on_each_pair's_order": {"agree": 129, "disagree": 0, "too_close_to_tell": 7}, "mean_difference": 0.0706, "mean_absolute_difference_as_percent_of_the_mean_size": 7.3, "mean_absolute_difference_in_changes_between_members_as_percent_of_their_mean_size": 7.8}, "RPBE against r²SCAN": {"on_each_member's_sign": {"agree": 17, "disagree": 0}, "on_each_pair's_order": {"agree": 131, "disagree": 0, "too_close_to_tell": 5}, "mean_difference": 0.0159, "mean_absolute_difference_as_percent_of_the_mean_size": 8.1, "mean_absolute_difference_in_changes_between_members_as_percent_of_their_mean_size": 9.7}, "optB86b-vdW against r²SCAN": {"on_each_member's_sign": {"agree": 17, "disagree": 0}, "on_each_pair's_order": {"agree": 131, "disagree": 0, "too_close_to_tell": 5}, "mean_difference": 0.0112, "mean_absolute_difference_as_percent_of_the_mean_size": 5.4, "mean_absolute_difference_in_changes_between_members_as_percent_of_their_mean_size": 7.2}}}, {"quantity": "the migration barrier of the guest and a vacancy as a pair, along the easiest direction, in eV"}, {"quantity": "the activation energy at a fixed concentration of vacancies, in eV"}, {"quantity": "the binding energy of the lowest pair of the guest and a vacancy, positive where they attract, in eV"}]}